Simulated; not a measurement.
{"formula": "Tl2BeSnF6", "space_group": "P1", "property": "refractive index and optical absorption", "method": {"name": "r²SCAN by independent particles, moved to HSE06's gap, without excitons, local fields, phonons or spin–orbit coupling", "program": "dft", "known_error": "In our tests on 54 crystals with direct gaps over 1.2 eV, it missed the refractive index measured below the gap by 3% on average, while Abbe numbers were about a quarter too high, and absorption near the edge was often only half the measured."}, "notes": ["If p, d or f levels of Tl form a band edge, spin–orbit coupling mixes them, which can brighten a weak or forbidden transition, though not one that parity forbids, and can shrink the spread between polarisations.", "The onsets share the error of HSE06's gap. In our tests on ten halides of Tl or Pb, HSE06 without spin–orbit coupling missed the measured gap by 0.3 eV on average, either way.", "In our tests on five halides of Tl or Pb, HSE06's gap with the coupling was 0.4 to 1.0 eV narrower than the measured one.", "Coordinates of k are in the reciprocal axes of the conventional cell.", "The remaining notes are on the crystal's structure and ground state.", "Without spin–orbit coupling, the gap in r²SCAN of a halide of Tl or Pb is typically about 10% too narrow.", "With spin–orbit coupling a gap in r²SCAN is usually too narrow, so it needn't be nearer the real one than the gap without."], "caution": "Some of these results are doubtful; see the notes after them.", "values": {"refractive_index_at_long_wavelengths": 1.79, "electronic_permittivity": 3.2, "refractive_index_at_589_nm": 1.84, "refractive_index_at_589_nm_by_polarisation": {"at 7° from b": 1.79, "at 20° from c": 1.85, "at 8° from a": 1.87}, "birefringence_at_long_wavelengths": 0.069, "birefringence_at_589_nm": 0.083, "abbe_number": 22, "onset_of_direct_absorption_at_1_per_μm_eV": 4.16, "onset_above_band_gap_eV": 0.04, "onset_of_direct_absorption_at_10_per_μm_eV": 4.71, "direct_absorption_at_589_nm_per_μm": 0, "efficiency_of_an_ideal_solar_cell_0.5_μm_thick_by_direct_absorption_percent": 0.0}, "structure": {"cell": {"a": 5.704, "b": 5.237, "c": 6.969, "alpha": 110.6, "beta": 110.92, "gamma": 91.03}, "sites": [["Tl", "1a", 0, 0, 0], ["Tl", "1a", 0.2513, 0.8261, 0.5881], ["Be", "1a", 0.708, 0.5045, 1.0115], ["Sn", "1a", 0.6176, 1.2406, 0.3982], ["F", "1a", 0.5777, 0.3291, 1.0971], ["F", "1a", 0.5893, 0.76, 0.0003], ["F", "1a", 0.7184, 0.6634, 0.5478], ["F", "1a", 0.6913, 0.3049, 0.7755], ["F", "1a", 0.99, 0.2243, 0.4519], ["F", "1a", 0.9966, 0.5871, 0.1617]], "relaxed_in": "r²SCAN", "starting_structure": "a calculated one from the Alexandria database"}, "ground_state": {"method": "r²SCAN", "program": "dft", "energy_above_hull_meV_per_atom": 38, "magnetic_order": "none"}, "notes_on_the_results": {"notes": ["Every transition is moved up by 0.61 eV, which makes the least direct gap 4.15 eV, as in HSE06. The band gap in HSE06 is 4.12 eV, and without phonons nothing is absorbed between the two.", "The transition across r²SCAN's least direct gap, at a point near k = (0.5, 0.41, −0.64), is weak: its Kane energy 2|p|²/m is 0.95 eV, as a mean over polarisations. The first transition at that point whose mean Kane energy is 1 eV or more lies 1.12 eV higher.", "Some polarisation reaches 1 per μm at 4.15 eV, and at 4.44 eV all of them do, a spread of 0.29 eV. The first polarisation lies at 55° from a and the last at 31° from c, 89° apart.", "Up to 11 eV, the mean ε₂, smoothed by 0.1 eV, has peaks of 4.2 at 5.9 eV and 3.2 at 7.4 eV.", "Spin–orbit coupling, which is left out, narrows the least direct gap by 0.24 eV, and may move the onsets by as much.", "The remaining notes are on the crystal's structure and ground state.", "The crystal's relaxation moved far from the starting structure."]}, "run_times": {"this_property": ["HSE06 single point with band energies (10 atoms, 36 k-points, bands at 9 k-points): 24 s on 16 vCPUs (Intel Xeon).", "r²SCAN single point with independent-particle optics (10 atoms, 96 k-points, 48-point k-mesh for the optics, 79 bands, k·p interpolation between the k-points): 63 s on 4 vCPUs (Intel Xeon).", "r²SCAN single point with independent-particle optics (10 atoms, 96 k-points, 1 k-point for the optics, 20 empty bands): 54 s on 4 vCPUs (Intel Xeon).", "Together these used 14 vCPU-minutes."]}}